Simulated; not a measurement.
{"formula": "Mg5Al7O16", "space_group": "P2/m", "property": "magnetic ground state among collinear orders", "method": {"name": "r²SCAN", "program": "dft", "known_error": "On oxides and halides that come out as metals without a U in our tests, it told rightly whether a magnet has a net moment or is an antiferromagnet in 25 of 44, and gave moments to 32 of 38 that have no magnetic order."}, "notes": ["The moments are spins alone, and a site's is that within a sphere whose radius is about 0.4 of its atom's shortest bond.", "A label such as O1 counts that element's sites, in the structure's order.", "No start had opposed spins.", "Without a U, r²SCAN can turn an insulating oxide or halide with moments into a metal.", "r²SCAN can give a metal moments that are too large, or that the real one lacks, and can choose the wrong order."], "caution": "Some of these results are doubtful; see the notes after them.", "values": {"magnetic_order": "ferromagnetic", "kind_of_order_is_decided_in_this_method": false, "net_moment_μB_per_formula_unit": 1.0, "magnetisation_T": 0.043, "site_moments_μB": {"O1": 0.1, "O6": 0.14}, "spin_polarisation_at_fermi_level_percent": -99, "whole_band_gap_of_the_insulating_spin_eV": 6.17, "list_of_orders": [{"order": "parallel spins", "energy_meV_per_magnetic_atom": 0}, {"order": "no moments", "energy_meV_per_magnetic_atom": 10.9}]}, "structure": {"cell": {"a": 5.747, "b": 5.74, "c": 8.161, "beta": 90.94}, "sites": [["Mg", "1a", 0, 0, 0], ["Mg", "2m", 0.2465, 0, 0.3772], ["Mg", "2n", 0.2482, 0.5, 0.1261], ["Al", "1d", 0.5, 0, 0], ["Al", "1f", 0, 0.5, 0.5], ["Al", "1h", 0.5, 0.5, 0.5], ["Al", "4o", 0.257, 0.2504, 0.7473], ["O", "2m", 0.0419, 0, 0.7507], ["O", "2m", 0.4819, 0, 0.7629], ["O", "2n", 0.0305, 0.5, 0.7357], ["O", "2n", 0.4777, 0.5, 0.7313], ["O", "4o", 0.2504, 0.2789, 0.5126], ["O", "4o", 0.2672, 0.2332, 0.9795]], "relaxed_in": "r²SCAN", "starting_structure": "a calculated one from the Materials Project"}, "ground_state": {"method": "r²SCAN", "program": "dft", "energy_above_hull_meV_per_atom": 56}, "notes_on_the_results": {"notes": ["By their coarse meshes of k-points, the list's energies can be several meV off.", "The polarisation is averaged over about 0.1 eV, and is negative since it favours the minority spin.", "This is the lowest state found from two collinear starts. The list's distances and energies, per magnetic atom, are from rougher runs with fewer k-points, on the structure relaxed from parallel spins. With the two compared states relaxed and with the full k-points, the best other state lies 10.4 meV per magnetic atom higher. The atoms that count as magnetic here are 3/8 of the O.", "The ground state's Fermi level lies about 0.2 eV below a gap of about 5.8 eV, with 1 hole between them for every 28 atoms. A functional without exact exchange, or a high symmetry, can spread out a carrier that the real crystal traps. It is a half-metal, with its gap in the majority spin."]}}